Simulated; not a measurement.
{"formula": "Ag2PtI5", "space_group": "Cm", "property": "Bader charges", "method": {"name": "r²SCAN+rVV10, with Bader's analysis of the density", "program": "our DFT code", "known_error": "In our tests on over 100 crystals, our DFT code's and VASP's mean charges of an element differed by 0.01 e in the median, and by about 0.3 e at most, in perchlorates, where our DFT code's match a calculation with all the electrons."}, "notes": ["Sites are numbered by element in the order of the structure's list, and are given only where an element's atoms differ by 0.05 e or more.", "A Bader charge is not an oxidation state: in a salt it's usually smaller, and in an alloy it also counts how the atoms share the space.", "Our own script averages the atoms' charges, and gives any maximum of the density on a bond between two like atoms of a non-metal or metalloid to those atoms.", "Electrons between the atoms, as in an electride, count as an atom's unless the density has a maximum there.", "The values leave out spin–orbit coupling."], "caution": "The crystal's structure or ground state is in some doubt; see the notes after the results.", "structure": {"cell": {"a": 12.966, "b": 5.94, "c": 9.17, "beta": 134.7}, "sites": [["Ag", "2a", 0, 0, 0], ["Ag", "2a", 0.3822, 0, 0.2094], ["Pt", "2a", 0.5981, 0, 0.8056], ["I", "2a", 0.0969, 0, 0.7975], ["I", "2a", 0.3172, 0, 0.4569], ["I", "2a", 0.5244, 0, 0.015], ["I", "2a", 0.6774, 0, 0.6057], ["I", "2a", 0.8762, 0, 0.1654]], "relaxed_in": "r²SCAN+rVV10", "starting_structure": "a calculated one from the Alexandria database"}, "values": {"mean_charges_e": {"Ag": 0.37, "Pt": 0.06, "I": -0.16}, "charges_of_unlike_sites_e": {"I1": -0.12, "I2": -0.2, "I3": -0.19, "I4": -0.16, "I5": -0.13}, "mean_basin_volumes_Å3": {"Ag": 20.4, "Pt": 20.0, "I": 38.0}}, "ground_state": {"method": "r²SCAN+rVV10", "program": "our DFT code", "energy_above_hull_meV_per_atom": 27, "magnetic_order": "none"}, "notes_on_the_results": {"notes": ["The remaining notes are on the crystal's structure and ground state.", "The crystal's relaxation began in space group P1 with 8 atoms in the primitive cell, and ended within 0.03 Å of the higher symmetry of space group Cm.", "In our runs, under 1% of the halogen-rich crystals that began from a measured structure were metals without moments. So the real crystal may distort, split its valences or take moments, and have a gap, though HSE06 seldom opened one in such a metal's own structure."]}, "run_times": {"this_property": ["Our DFT code, r²SCAN+rVV10 single point with Bader charges (8 atoms, 441 k-points): 71 s on 16 vCPUs (Intel Xeon)."]}}